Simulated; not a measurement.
{"material": "amorphous Hf₈₇Si₁₃ oxynitride with 7% N", "nominal_atomic_percent": {"Hf": 29.67, "N": 4.61, "O": 61.29, "Si": 4.43}, "how_its_cells_were_made": "The learned potential PET-MAD-S 1.6 cooled 6 melts of about 99 atoms (starting temperature 4100 to 4500 K) at 91 to 99 K/ps, with its pressure corrected to DFT's, to 45% of their starting temperature, and then to 300 K in a few ps. VASP, in r²SCAN+rVV10 without spin, then relaxed each glass's atoms and volume at 0 K. Springs kept the hot anions from pairing. So fast a quench leaves more disorder than a real glass has, and the composition may really crystallise or unmix.", "cell": "Number 4 of 6. One cell's values scatter about the glass's.", "atoms_in_the_cell": {"Hf": 29, "N": 4, "O": 60, "Si": 4}, "structure": {"method": "A learned potential's quench, last relaxed in r²SCAN+rVV10 by our DFT code.", "cubic_cell_side_angstrom": 10.542, "positions_angstrom": {"Hf": [[4.29, 8.64, 3.4], [8.24, 9.41, 7.9], [3.35, 3.38, 7.31], [10.4, 1.99, 7.68], [0.33, 8.02, 8.98], [6.1, 5.94, 2.92], [7.78, 2.02, 9.64], [4.32, 2.42, 0.56], [5.95, 0.68, 6.45], [8.68, 5.67, 5.2], [1.72, 4.41, 9.96], [2.43, 9.58, 0.65], [2.82, 9.73, 6.55], [4.15, 6.1, 5.44], [4.57, 1.2, 3.7], [10.19, 9.12, 3.15], [9.12, 4.86, 8.85], [0.56, 7.67, 5.64], [9.23, 4.43, 1.88], [7.33, 8.74, 4.69], [7.52, 7.78, 0.41], [6.5, 6.59, 7.88], [3.36, 6.91, 8.75], [1.24, 4.55, 5.04], [9.83, 10.22, 0.22], [5.25, 10.11, 9.56], [1.04, 1.09, 5.04], [8.4, 1.7, 4.37], [1.84, 6.57, 1.82]], "N": [[9.04, 8.65, 9.67], [8.3, 0.94, 0.73], [9.22, 7.92, 4.64], [3.12, 5.81, 0.19]], "O": [[0.3, 3.35, 9.03], [3.76, 2.72, 2.69], [5.66, 5.02, 6.59], [5.78, 1.35, 1.99], [4.42, 10.42, 7.6], [3.33, 4.24, 5.49], [3.34, 3.05, 9.35], [0.76, 10.16, 1.7], [9.97, 8.53, 7.18], [3.17, 8.11, 1.81], [0.27, 5.98, 9.06], [3.55, 10.39, 2.71], [7.06, 8.27, 6.69], [2.62, 5.1, 8.06], [5.26, 4.26, 1.04], [8.52, 3.76, 0.0], [3.74, 0.5, 0.1], [3.2, 0.97, 5.29], [1.48, 3.01, 6.55], [9.34, 0.67, 8.82], [10.02, 0.47, 3.9], [0.43, 5.09, 1.02], [7.61, 10.5, 3.23], [5.13, 5.77, 9.21], [6.27, 2.0, 4.77], [6.84, 0.37, 8.3], [5.45, 10.08, 4.78], [2.16, 4.86, 3.04], [5.81, 1.84, 9.91], [1.96, 8.08, 7.55], [4.23, 6.55, 3.47], [6.5, 8.4, 9.13], [8.55, 3.05, 8.0], [7.76, 6.19, 9.63], [5.68, 6.77, 0.99], [9.99, 4.85, 3.83], [3.61, 8.39, 5.24], [4.56, 7.17, 7.21], [3.77, 8.68, 9.7], [5.3, 2.65, 6.77], [1.21, 7.74, 0.28], [7.77, 3.79, 5.38], [8.57, 2.83, 2.8], [1.25, 9.54, 5.04], [5.54, 4.41, 4.17], [10.48, 5.7, 6.16], [6.88, 6.57, 4.74], [2.12, 6.34, 5.34], [0.91, 7.56, 3.31], [8.21, 5.75, 7.22], [9.89, 2.11, 5.73], [7.86, 0.06, 5.93], [2.08, 3.01, 0.99], [1.04, 9.92, 9.66], [7.97, 5.96, 2.02], [6.23, 8.16, 3.03], [6.39, 9.66, 0.79], [8.97, 8.77, 1.62], [1.34, 2.65, 3.72], [1.24, 0.53, 7.07]], "Si": [[2.26, 3.32, 2.57], [6.12, 3.7, 5.56], [4.8, 5.6, 0.25], [7.07, 0.35, 1.71]]}}, "density": {"method": "The volume that VASP's r²SCAN+rVV10 gave after the learned potential's quench.", "known_error": "It was 4% from the measured density (root mean square) in 45 oxide glasses and dense films.", "g_per_cm3": 8.94}, "thermal_conductivity": {"method": "Calculated by the harmonic theory of Allen and Feldman, in r²SCAN+rVV10 without spin, by our plane-wave PAW DFT code. That relaxed the cell's atoms again at its volume, to 0.003 eV/Å, and found its force constants by perturbation theory, at 500 eV and Γ. They were interpolated to 4×4×4 wavevectors, with the long-ranged forces of the Born charges. A mode's diffusivity sums its couplings to the others by the heat flux, and we gave that sum's delta function a Gaussian's standard deviation of 1.2 meV, which is four spacings of the lower half of the modes. The modes have Bose–Einstein statistics, and the structure is frozen at every temperature. Anharmonicity, the long free paths of sound waves, any electrons' heat and a film's interfaces are left out.", "known_error": "It usually reads low, and it failed its check on films. For about 55 bulk oxide glasses at room temperature, it gave a median 0.8 of the measured value, and 0.65 to 1.1 for eight in ten. About a quarter of those were measured as diffusivities, which we multiplied by our own heat capacities. For 19 oxide and nitride films the median was 0.8 too, but that range was 0.5 to 1.6, and it predicted the changes between one laboratory's films no better than assuming none. In–Zn and In–Ga–Zn oxides read 0.45 to 0.75, and no oxide of Hf or Zr could be checked. Other temperatures are nearly unchecked, and the cold values can be much lower still, as Si₃N₄'s was at 100 K.", "at_300_k_w_per_m_k": 0.793, "along_x_y_and_z_at_300_k_w_per_m_k": [0.828, 0.765, 0.786], "by_temperature_w_per_m_k": {"100 K": 0.383, "150 K": 0.531, "200 K": 0.646, "250 K": 0.731, "300 K": 0.793, "400 K": 0.871, "500 K": 0.914, "600 K": 0.941}}, "dielectric_response": {"method": "Perturbation theory in r²SCAN+rVV10 by our DFT code, on a shifted 2×2×2 mesh, with the ions' part from the harmonic modes at Γ. One soft mode can dominate that part in a cell.", "known_error": "These weren't themselves checked against measurements. In 356 oxide cells both constants were a median 2% above those of a method in VASP, whose static constant erred by about 25% against measured oxides. That one was 1.6 to 1.8 times too high for five of nine films with much La or Zr, and only 0.4 to 0.6 of the four highest measured constants, those of Nb₂O₅, SrTa₂O₆, LaLuO₃ and a bismuth borate.", "electronic_dielectric_constant": 4.4, "static_dielectric_constant": 20.7, "mean_born_charges_e": {"Hf": 4.97, "N": -2.95, "O": -2.45, "Si": 3.63}}, "run_times": ["r²SCAN+rVV10 relaxation, perturbation theory with a field and Allen–Feldman sums in our DFT code (97 atoms): 724 s on 16 vCPUs (AMD EPYC)."]}